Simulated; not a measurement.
{"formula": "Pb2ZrTiO6", "space_group": "R3m", "property": "a dopant's or impurity's charge states, levels and formation energy", "of": {"defect": "Na on Pb's site", "site": ["Pb", "3a", 0, 0, 0]}, "series": ["Guests on Pb's site in Pb2ZrTiO6 (R3m)", "Na on Pb's site in different crystals"], "results": {"r²SCAN": {"method": {"name": "r²SCAN supercell at one k-point, searched from several starting structures in PBEsol, corrected for its size, and set against HSE06's band edges", "program": "VASP 6.6.1 for the supercells and the alignment of the band edges, and our DFT code for the host's permittivities, gap in HSE06 and competing phases, with our own scripts for the search, the relaxations and the size correction", "known_error": "As it's run here, 23 levels of single acceptors were 0.20 eV from measured ones on average, or 48% of their mean depth, and mostly too deep. It gave no value for 1 more, which may be the harder ones. The tests of the method as it's run here weren't blind: the calculation, and our rules for which values count, were refined after results on those cases had been seen, though nothing was fitted to them. With earlier builds and no larger supercell, a blind test missed our pass mark on 15 acceptors, whose depths were 0.20 eV from measured ones on average (75% of the mean depth), and mostly too large. Formation energies were checked only for 8 interstitial 3d metals in Si, and were 0.43 eV (16%) from measured ones on average, and mostly too low.", "formation_energies": "They are VASP's, and aren't shifted to our DFT code's, since no repeat in that code gave one. Only one of the host's elements is set by our DFT code's formation energy of the host. VASP's PAW files here are lighter, and on 247 binary compounds such files' formation energies differed from our DFT code's by 2% on average, but by up to 0.6 eV an ion in oxides."}, "values": {"stable_charges": null, "transition_levels": null, "formation_energy_with_fermi_level_at_valence_band_top_eV": null, "formation_energy_with_fermi_level_in_mid_gap_eV": null}}, "HSE06": {"method": {"name": "HSE06 supercell at one k-point, with the atoms relaxed from where r²SCAN left them after a search in PBEsol, and corrected for its size", "program": "Our DFT code, after the semilocal runs in VASP 6.6.1, with our own scripts for the search, the relaxations and the size correction", "known_error": "As it's run here, 22 levels of single acceptors were 0.12 eV from measured ones on average, or 29% of their mean depth. It gave no value for 2 more, which may be the harder ones. The tests of the method as it's run here weren't blind: the calculation, and our rules for which values count, were refined after results on those cases had been seen, though nothing was fitted to them."}, "values": {"stable_charges": null, "transition_levels": null}}, "DD-RSH-CAM": {"method": {"name": "DD-RSH-CAM supercell at one k-point, with the atoms relaxed from where r²SCAN left them after a search in PBEsol, and corrected for its size", "program": "Our DFT code, after the semilocal runs in VASP 6.6.1, with our own scripts for the search, the relaxations and the size correction", "known_error": "As it's run here, 20 levels of single acceptors were 0.53 eV from measured ones on average, or 122% of their mean depth, and mostly too deep. We count that as a miss. It gave no value for 4 more, which may be the harder ones. The tests of the method as it's run here weren't blind: the calculation, and our rules for which values count, were refined after results on those cases had been seen, though nothing was fitted to them."}, "values": {"stable_charges": null, "transition_levels": null}}}, "agreement": "No functional gave this defect settled charges or levels, so there are none to compare.", "explaining_quantities": {"about": "These are for the first supercell, and the charges that came out stable, except those whose energy is only an estimate. Each functional relaxes from the last one's structure, and stops once it's predicted to gain under 8 meV more (16 in r²SCAN, after its first step), so distances may be a few hundredths of an Å off its own minimum, or still the last one's. One k-point can split bonds that should be equal, by as much as 6% for a soft centre in a narrow gap, and so a splitting of that size doesn't show a real distortion. A guest's move off its site may be false too. Orbitals are Kohn–Sham ones at the supercell's one k-point, which misses the band edges, and count from that functional's own valence-band top with no correction for the cell's charge, so they aren't transition levels. The nearest atoms needn't all be bonded.", "host_band_edges_on_r²SCAN's_structure_with_the_mean_potentials_aligned": {"r²SCAN": {"valence_band_top_eV": 0.0, "conduction_band_bottom_eV": 2.99}, "HSE06": {"valence_band_top_eV": -0.43, "conduction_band_bottom_eV": 3.45}}, "r²SCAN": {"moments_and_shares": "within VASP's atomic spheres", "nearest_atoms_of_the_replaced_atom_Å": {"O": [2.47, 2.47, 2.47, 2.91, 2.91, 2.91, 2.92, 2.92, 2.93]}, "by_charge": {"+3": {"is_settled": false, "nearest_atoms_Å": {"O": [2.49, 2.54, 2.55, 2.59, 2.65, 2.85, 3.0, 3.11, 3.13]}, "guest_off_its_site_Å": 0.12, "largest_move_of_a_host_atom_Å": 1.64, "the_cell's_moment_μB": 0, "highest_filled_orbital": {"eV": -0.17, "percent_on_the_guest": 0}, "lowest_empty_orbital": {"eV": 1.39, "percent_on_the_guest": 0}}, "-1": {"is_settled": false, "no_atom_moved_in_this_functional": true, "nearest_atoms_Å": {"O": [2.48, 2.49, 2.5, 2.92, 2.92, 2.93, 2.95, 2.96, 2.98]}, "guest_off_its_site_Å": 0.06, "largest_move_of_a_host_atom_Å": 0.08, "the_cell's_moment_μB": 0, "highest_filled_orbital": {"eV": -0.28, "percent_on_the_guest": 0}, "lowest_empty_orbital": {"eV": 3.07, "percent_on_the_guest": 0}}}}, "HSE06": {"moments_and_shares": "Hirshfeld's and Voronoi's, in our DFT code", "nearest_atoms_of_the_replaced_atom_Å": {"O": [2.42, 2.43, 2.43, 2.92, 2.92, 2.92, 2.93, 2.93, 2.93]}, "by_charge": {"+3": {"is_settled": false, "nearest_atoms_Å": {"O": [2.51, 2.51, 2.57, 2.6, 2.7, 2.88, 2.99, 3.08, 3.16]}, "guest_off_its_site_Å": 0.15, "largest_move_of_a_host_atom_Å": 1.64, "the_cell's_moment_μB": 0, "highest_filled_orbital": {"eV": -0.19, "percent_on_the_guest": 0}, "lowest_empty_orbital": {"eV": 2.38, "percent_on_the_guest": 0}}, "-1": {"is_settled": false, "nearest_atoms_Å": {"O": [2.45, 2.45, 2.47, 2.92, 2.92, 2.93, 2.95, 2.95, 2.97]}, "guest_off_its_site_Å": 0.05, "largest_move_of_a_host_atom_Å": 0.08, "the_cell's_moment_μB": 0, "highest_filled_orbital": {"eV": -0.29, "percent_on_the_guest": 0}, "lowest_empty_orbital": {"eV": 4.03, "percent_on_the_guest": 0}}}}, "DD-RSH-CAM": {"moments_and_shares": "Hirshfeld's and Voronoi's, in our DFT code", "nearest_atoms_of_the_replaced_atom_Å": {"O": [2.4, 2.41, 2.41, 2.93, 2.93, 2.93, 2.94, 2.94, 2.94]}, "by_charge": {"+3": {"is_settled": false, "nearest_atoms_Å": {"O": [2.47, 2.5, 2.56, 2.59, 2.75, 2.92, 2.98, 3.03, 3.17]}, "guest_off_its_site_Å": 0.16, "largest_move_of_a_host_atom_Å": 1.66, "the_cell's_moment_μB": 0, "highest_filled_orbital": {"eV": -0.21, "percent_on_the_guest": 0}, "lowest_empty_orbital": {"eV": 2.97, "percent_on_the_guest": 0}}, "+2": {"is_settled": false, "nearest_atoms_Å": {"O": [2.37, 2.47, 2.51, 2.71, 2.72, 2.74, 3.02, 3.06], "Zr": [3.11]}, "guest_off_its_site_Å": 0.46, "largest_move_of_a_host_atom_Å": 1.65, "the_cell's_moment_μB": 1, "moment_on_the_guest_μB": 0.0, "highest_filled_orbital": {"eV": -0.25, "percent_on_the_guest": 0}, "lowest_empty_orbital": {"eV": 2.59, "percent_on_the_guest": 1}}, "-1": {"is_settled": false, "nearest_atoms_Å": {"O": [2.43, 2.43, 2.45, 2.92, 2.92, 2.93, 2.95, 2.95, 2.96]}, "guest_off_its_site_Å": 0.05, "largest_move_of_a_host_atom_Å": 0.08, "the_cell's_moment_μB": 0, "highest_filled_orbital": {"eV": -0.28, "percent_on_the_guest": 0}, "lowest_empty_orbital": {"eV": 4.69, "percent_on_the_guest": 0}}}}}, "structure": {"host": {"relaxed_in": "r²SCAN", "relaxed_by": "our DFT code", "cell": {"a": 5.734, "c": 14.243}, "sites": [["Pb", "3a", 0, 0, 0], ["Pb", "3a", 0, 0, 0.4975], ["Zr", "3a", 0, 0, 0.7297], ["Ti", "3a", 0, 0, 0.2297], ["O", "9b", 0.1667, 0.8333, 0.2936], ["O", "9b", 0.1768, 0.8232, 0.7988]], "starting_structure": "a calculated one from the Materials Project"}, "defect_in_r²SCAN": {"supercell_vectors_Å": [[5.734, -6.621, -4.748], [-2.867, 8.276, -4.748], [5.734, 6.621, 4.748]], "the_16_nearest_atoms_from_the_guest_by_charge_Å": {"+3, not settled": [["O", 0.83, 2.05, 1.13], ["O", -1.4, 0.53, 2.05], ["O", 2.54, 0.02, -0.28], ["O", 0.32, -1.49, 2.09], ["O", -1.36, -2.25, -0.34], ["O", -1.48, 2.38, -0.51], ["O", 1.32, 2.69, -0.1], ["O", 1.55, -2.66, -0.41], ["O", 0.06, 1.69, -2.63], ["O", -3.12, 0.02, -0.47], ["O", 1.36, -1.13, -2.65], ["Zr", -2.75, 1.54, 0.99], ["O", -1.79, -0.68, -2.75], ["Zr", -0.06, -3.21, 1.01], ["Ti", 2.75, -1.51, -1.29], ["Ti", -0.18, -0.11, 3.39]], "-1, not settled": [["O", -1.38, 0.76, 1.91], ["O", 1.36, 0.79, 1.93], ["O", 0.01, -1.6, 1.92], ["O", 1.43, 2.48, -0.59], ["O", 2.86, -0.01, -0.61], ["O", -1.45, 2.47, -0.6], ["O", -2.89, -0.01, -0.61], ["O", -1.44, -2.51, -0.6], ["O", 1.45, -2.53, -0.6], ["Ti", 0.0, -0.02, 3.18], ["Zr", 2.83, 1.6, 0.85], ["Zr", -2.82, 1.62, 0.85], ["O", -0.02, 1.73, -2.88], ["O", 1.49, -0.91, -2.88], ["Zr", -0.01, -3.28, 0.84], ["O", -1.52, -0.91, -2.9]]}}}, "notes": {"on all the methods": ["Charges from +3 to −1 were calculated, in a supercell of 60 atoms whose images lie 10.0 Å apart. There, at one mean-value k-point, away from Γ, VASP relaxed 52 defect structures with PBEsol, and then, with r²SCAN, the best at each charge that the defect held. A relaxation stops, often at its first step in the second functional, once it is predicted to gain under 4 meV more in the first or 8 meV in the second (16 after its first step), and that gain is counted. One that runs out of steps may have up to 50 meV left. The size correction (after Kumagai and Oba) uses a static permittivity of 30 to 177 by axis. Each of two sites of Pb had its own search through the charges. The numbers here are for the site Pb1, on which the defect costs least in r²SCAN, to within 0.05 eV, at a charge of +3.", "At a charge of +3 at least one starting structure didn't settle, or moved atoms too far out for this cell, and is left out.", "The levels on the other site are only for information, and are from r²SCAN's energies, counted from HSE06's valence-band top. On Pb2 it costs 0.01 eV less in mid-gap, and has (+1/−1) at 0.19 eV.", "This Na has no valence electron left to give once the defect's charge is −1, so at +3 the further holes are on the host's atoms.", "Only the nearest neighbours are listed, so longer bonds may be left out.", "An element's sites are numbered in the order in which the structure lists them.", "Every value leaves out spin–orbit coupling, which in r²SCAN narrows the host's gap by 0.03 eV (1%).", "The host was relaxed with its symmetry kept. On a coarser k-mesh that both codes took, VASP's gap with the supercell's PAW files differs from our DFT code's in HSE06 by −0.056 eV (−1.4%), and in DD-RSH-CAM by +0.013 eV (+0.3%). The conduction-band bottom is set by our DFT code's gap, so depths below it from VASP's cells would change by as much against VASP's own.", "DD-RSH-CAM's share of exact exchange comes from the electronic permittivity in r²SCAN, and wasn't made self-consistent. Fitted to the screening in the random-phase approximation on r²SCAN's bands, its inverse range is 1.40 Å⁻¹.", "The search can miss a lower structure. In the quickest 59 settled defects of a random sample, twelve further random starting structures at each charge that they held lowered the least energy at some Fermi level by over 0.1 eV in 8, in r²SCAN's first supercell, and by up to 1.3 eV (26% of that gap). This record's search had no such random structures.", "To scale any error here, 0.1 eV is 2.6% of this crystal's gap in HSE06. The tests and other runs of ours that the methods' notes cite mostly used earlier builds of the programs."], "on r²SCAN": ["The band edges are HSE06's, by our DFT code, 3.9 eV apart, with the top placed by VASP. Aligned by the mean electrostatic potential, HSE06's valence-band top lies 0.43 eV below r²SCAN's, and its conduction-band bottom 0.46 eV above r²SCAN's, whose gap is 2.99 eV with the supercell's settings. Unless it is said below, a deep level stays put while those edges move, so its depth changes by that edge's shift.", "The defect's levels aren't settled, since at a charge of +3 a rearrangement reached the far half of the cell. Started from the same rearrangement, the perfect supercell gains nothing that matters in PBEsol, so the rearrangement is the defect's own, and reaches too far for this cell.", "The study goes on without counting those runs of the defect, so none of the numbers below is settled. As the Fermi level rises through the gap, the defect's charge goes from +3 to −1. (+3/−1) isn't settled: at a charge of +2, its electron might trap itself in so polar a crystal, and no distortion that would trap it was calculated. Whatever that state's energy, the charges +3 and +1 cross 0.68 eV above the valence-band top and 3.20 eV below the conduction-band bottom. The charge of −1 may not be stable at all, since the state at a charge of +2 may lie lower.", "At a charge of −1, it has 9 O at 2.48 to 2.98 Å, where Pb had 9 O at 2.44 to 2.92 Å. At a charge of +3, it has 8 O at 2.49 to 3.11 Å, where Pb had 9 O at 2.44 to 2.92 Å (of which 1 O is now 3.15 Å away), and one O atom has moved 1.6 Å off its site, and two O have formed a bond of 1.47 Å.", "Formation energy, not settled: −0.16 eV with the Fermi level in mid-gap (−0.10 eV at the valence-band top and −2.10 eV at the conduction-band bottom), under the conditions of growth that favour the defect most, with chemical potentials, counted from the elements at 0 K, of −2.36 eV for Na and −1.39 eV for Pb, in equilibrium with O₂ gas at 1000 K and 1 bar, solid PbO from the Materials Project, solid PbTiO₃ from the Materials Project and solid Na₈Ti₅O₁₄ from the Materials Project. Where the energy is below zero, the defect would form until it had moved the Fermi level. These energies put the crystal 31 meV per atom above its competing phases of other formulas, so it is taken as level with them, which narrows the chemical potentials' range or fixes them.", "These further numbers aren't settled. Another state at a charge of +3 isn't counted, since a rearrangement reached the far half of the cell. A state at a charge of +2 isn't counted, since this method can't put a further, loosely held hole on the same footing as the trapped first one. If they are counted, then by r²SCAN's own states, at +3, +2, +1 and −1, without the trapped one, (+3/−1) lies 0.62 eV above the valence-band top, and the metastable (+3/+2) lies 1.94 eV below the conduction-band bottom. A carrier in a wide orbital is counted from its band edge there, and moves with it from r²SCAN to HSE06. The energy of so spread a hole depends on the cell. At its one k-point, the perfect crystal's highest filled level lies 0.29 eV below the valence-band top. The distortion that traps the hole costs 0.96 eV, so that its light would peak at 2.79 eV.", "The chemical potentials rest on energies at 0 K in r²SCAN, by our DFT code, of the elements, the host and any competing phases, each relaxed within its symmetry and searched for lower magnetic states in small cells. Those phases were picked from lists of known and predicted crystals by earlier calculations and learned potentials' estimates, so one may have been missed. Unmeasured cells that seem to be only the host with a little of the guest weren't counted."], "on HSE06": ["The defect's levels aren't settled, since at a charge of +3 a rearrangement reached the far half of the cell. Started from the same rearrangement, the perfect supercell gains nothing that matters in PBEsol, so the rearrangement is the defect's own, and reaches too far for this cell. The study goes on without counting those runs of the defect, so none of the numbers below is settled.", "Our DFT code then relaxed the perfect cell and six of the defect's structures in HSE06, on the same lattice. The perfect cell's atoms moved by up to 0.04 Å, which gained 0.07 eV, and the defect's structures were given the same moves beforehand. The valence-band top and the gap of 3.92 eV are HSE06's by our DFT code for the crystal's own cell, whose atoms were relaxed likewise, but on a k-mesh and with its symmetry kept. That widened the gap by 0.04 eV.", "At each structure's end our DFT code searched for a lower electronic state, with the net spin free. The atoms were held in that search, so it can miss a state that is lower only once they have moved. For the states that count it found none more than 0.03 eV lower.", "As the Fermi level rises through the gap, the defect's charge goes from +3 to −1. (+3/−1) lies 0.50 eV above the valence-band top and 3.42 eV below the conduction-band bottom. It takes more than one electron at once (negative U), and there the charge +2 lies 0.28 eV higher, +1 lies 0.25 eV higher and 0 lies 0.50 eV higher by a hydrogen-like estimate.", "Counting from the valence-band top, the study from r²SCAN's energies, in HSE06's gap of 3.88 eV on r²SCAN's structure, has (+3/−1) unsettled at 0.47 eV.", "At a charge of −1, it has 9 O at 2.45 to 2.97 Å, where Pb had 9 O at 2.40 to 2.93 Å. At a charge of +3, it has 7 O at 2.51 to 2.99 Å, where Pb had 5 O at 2.40 to 2.93 Å, and one O atom has moved 1.6 Å off its site, and two O have formed a bond of 1.44 Å.", "The defect's own relaxation in HSE06 gained 0.11 eV at +3, 0.33 eV at +2, 0.08 eV at +1, 0.06 eV at 0 and 0.01 eV at −1.", "These further numbers aren't settled. Another state at a charge of +3 isn't counted, since a rearrangement reached the far half of the cell before the hybrid's own relaxation. If it is counted, then by HSE06's own states, at +3, +2, +1, 0 and −1, (+3/−1) lies 0.51 eV above the valence-band top."], "on DD-RSH-CAM": ["The defect's levels aren't settled, since at a charge of +3 a rearrangement reached the far half of the cell. Started from the same rearrangement, the perfect supercell gains nothing that matters in PBEsol, so the rearrangement is the defect's own, and reaches too far for this cell. The study goes on without counting those runs of the defect, so none of the numbers below is settled.", "Our DFT code then relaxed the perfect cell and six of the defect's structures in DD-RSH-CAM, on the same lattice. The perfect cell's atoms moved by up to 0.06 Å, which gained 0.17 eV, and the defect's structures were given the same moves beforehand. The valence-band top and the gap of 4.42 eV are DD-RSH-CAM's by our DFT code for the crystal's own cell, whose atoms were relaxed likewise, but on a k-mesh and with its symmetry kept. That widened the gap by 0.05 eV. DD-RSH-CAM's share of exact exchange falls from 100% at short range to 16% at long range, which is the inverse of the crystal's electronic permittivity, and is half way between at 0.3 Å. Where a band edge is made of d levels whose shell isn't full, DD-RSH-CAM's gap can be far too wide: by 1 to 3 eV in the monoxides from MnO to NiO (Liu et al., 2020, J. Phys.: Condens. Matter 32, 015502). In our tests it is 0.7 eV too wide in TiO₂, whose shell is empty, and in LiCoO₂, whose cobalt has no moment, it is 6.5 eV where HSE06 gives 4.2.", "At each structure's end our DFT code searched for a lower electronic state, with the net spin free. The atoms were held in that search, so it can miss a state that is lower only once they have moved. For the states that count it found none more than 0.03 eV lower.", "As the Fermi level rises through the gap, the defect's charge goes from +3 to +2, then −1. (+3/+2) lies 0.74 eV above the valence-band top and 3.67 eV below the conduction-band bottom. (+2/−1) lies 0.77 eV above the valence-band top and 3.65 eV below the conduction-band bottom. It takes more than one electron at once (negative U), and there the charge +1 lies 0.16 eV higher and 0 lies 0.34 eV higher.", "Counting from the valence-band top, the study from r²SCAN's energies, in HSE06's gap of 3.9 eV, has (+3/−1) unsettled at 0.47 eV.", "At a charge of −1, it has 9 O at 2.43 to 2.96 Å, where Pb had 9 O at 2.37 to 2.94 Å. At a charge of +2, with one unpaired electron and 91% of the atoms' spin on two O, it has 6 O at 2.37 to 2.74 Å, where Pb had 4 O at 2.37 to 2.94 Å, and lies 0.5 Å off the site, and one O atom has moved 1.6 Å off its site, and two O have formed a bond of 1.29 Å. At a charge of +3, it has 7 O at 2.47 to 2.98 Å, where Pb had 6 O at 2.37 to 2.94 Å, and one O atom has moved 1.7 Å off its site, and two O have formed a bond of 1.42 Å.", "The defect's own relaxation in DD-RSH-CAM gained 0.29 eV at +3, 0.61 eV at +2, 0.18 eV at +1, 0.13 eV at 0 and 0.02 eV at −1.", "At a charge of 0 the defect can capture an electron from the conduction-band bottom, which frees 3.99 eV. Its luminescence isn't settled, since its levels aren't, so these numbers are only for information. The atoms then move, by 6.9 amu^½ Å in mass-weighted distance, and give 1.35 eV to phonons, so the emission peaks at 2.65 eV. Of that relaxation, 0.34 eV is the correction for the cell's size, mostly for the ions' polarisation beyond it. The motion and its forces are only those within the cell. By the forces that set off that motion, the phonons' mean energy is 51 meV, and so the Huang–Rhys factor is 26. That makes the band 0.62 eV wide at half its height in the cold, and 0.71 eV at 300 K. The two states' parabolas cross 1.3 eV up, which is the classical barrier to capture without light. Any error in DD-RSH-CAM's gap passes into these energies. This capture is at the level (0/−1), 0.42 eV above the valence-band top and 3.99 eV below the conduction-band bottom. That isn't among the levels above, since the state at a charge of 0 misses being stable by 0.34 eV where it comes nearest. In that state, with one unpaired electron and 79% of the atoms' spin on one O, it has 8 O at 2.47 to 2.98 Å, where Pb had 8 O at 2.37 to 2.94 Å.", "These further numbers aren't settled. Another state at a charge of +3 isn't counted, since a rearrangement reached the far half of the cell before the hybrid's own relaxation. If it is counted, then by DD-RSH-CAM's own states, at +3, +2, +1, 0 and −1, the uncounted state at a charge of +3 misses being stable by 0.20 eV."]}, "run_times": ["HSE06 single point, with a search for lower states, in our DFT code (60 atoms): 533 s on 8 vCPUs (Intel Xeon).", "HSE06 relaxation, with a search for lower states, in our DFT code, 7 runs (60 atoms): 265 to 2,043 s each on 8 vCPUs (Intel Xeon).", "HSE06 band edges of the host in our DFT code (10 atoms): 26 s on 16 vCPUs (AMD EPYC).", "HSE06 relaxation of the host's own cell in our DFT code (10 atoms): 149 s on 8 vCPUs (Intel Xeon).", "HSE06 band edges of the host in our DFT code (10 atoms): 80 s on 8 vCPUs (Intel Xeon).", "DD-RSH-CAM single point, with a search for lower states, in our DFT code, 2 runs (60 atoms): 142 to 486 s each on 8 vCPUs (AMD EPYC).", "DD-RSH-CAM relaxation, with a search for lower states, in our DFT code, 8 runs (60 atoms): 591 to 3,504 s each on 8 vCPUs (AMD EPYC, Intel Xeon).", "DD-RSH-CAM band edges of the host in our DFT code (10 atoms): 46 s on 16 vCPUs (AMD EPYC).", "DD-RSH-CAM relaxation of the host's own cell in our DFT code (10 atoms): 126 s on 8 vCPUs (AMD EPYC).", "DD-RSH-CAM band edges of the host in our DFT code (10 atoms): 94 s on 8 vCPUs (AMD EPYC)."]}